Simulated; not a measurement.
{"series": "Films of TiAl (L10) with diffuse faces", "what_changes": "the face and the current's direction", "about": "These values are gathered from the members' own records, and the series may have further members that aren't given here. A pair of members is compared in the methods that have both. The methods disagree on it if two put it in opposite orders, each by more than any stated margin, and it's otherwise too close to tell if one is within that margin. Signs are counted likewise. A percentage is null where the mean size is within the margin. Agreement between methods doesn't show that they're right.", "quantities": [{"quantity": "the resistivity at 10 nm and 295 K, in µΩ cm", "methods_and_checks": ["Plane-wave PAW DFT, on perfect crystals, each at its functional's own 0 K lattice. Each film or square line is a flawless single crystal at 295 K, with the bulk's bands, and with walls that are assumed to scatter every electron diffusely. Grain boundaries, liners, surface states and confinement are left out, so the narrowest widths only show that model's limit. It's solved in the relaxation-time approximation, in which each state takes the transport time of the nearest patch of the Fermi surface in the bulk's full Boltzmann solution for scattering by phonons. A mean is over 192 evenly spread orientations, as for long grains in series. This model passed its lab check on elemental metals' films. With diffuse faces the main method differed from 16 measured rises in resistivity of thin single-crystal films, of 6 elemental metals and nearly all from one laboratory, by 39% on average (12 too low), where our limit for passing is 50%, and gave about half of the one magnet's. It differed from 12 less certain values by a factor of 1.5 on average. An earlier study of this model missed a stricter limit on more films. Lines are unchecked. No compound has a firm check. The indices count a conventional cell whose a, b and c are 2.81, 2.81 and 4.06 Å."], "members": [{"member": "(001), with the current along [100]", "r²SCAN": 16.7, "PBEsol": 18.7, "RPBE": 19.4}, {"member": "(001), with the current at right angles to [100]", "r²SCAN": 16.7, "PBEsol": 18.7, "RPBE": 19.4}, {"member": "(100), with the current along [010]", "r²SCAN": 18.1, "PBEsol": 20.2, "RPBE": 20.9}, {"member": "(100), with the current at right angles to [010]", "r²SCAN": 29.2, "PBEsol": 31.5, "RPBE": 32.7}, {"member": "(110), with the current along [1-10]", "r²SCAN": 18.6, "PBEsol": 20.6, "RPBE": 21.2}, {"member": "(110), with the current at right angles to [1-10]", "r²SCAN": 29.1, "PBEsol": 31.5, "RPBE": 32.8}, {"member": "(101), with the current along [010]", "r²SCAN": 17.8, "PBEsol": 19.9, "RPBE": 20.5}, {"member": "(101), with the current at right angles to [010]", "r²SCAN": 27.3, "PBEsol": 29.9, "RPBE": 30.7}, {"member": "(111), with the current along [1-10]", "r²SCAN": 18.4, "PBEsol": 20.4, "RPBE": 21.0}, {"member": "(111), with the current at right angles to [1-10]", "r²SCAN": 28.6, "PBEsol": 31.1, "RPBE": 32.0}], "agreement": {"margin": 0.2, "all methods": {"on_each_member's_sign": {"agree": 10, "disagree": 0}, "on_each_pair's_order": {"agree": 41, "disagree": 0, "too_close_to_tell": 4}}, "PBEsol against r²SCAN": {"on_each_member's_sign": {"agree": 10, "disagree": 0}, "on_each_pair's_order": {"agree": 41, "disagree": 0, "too_close_to_tell": 4}, "mean_difference": 2.2, "mean_absolute_difference_as_percent_of_the_mean_size": 10.0, "mean_absolute_difference_in_changes_between_members_as_percent_of_their_mean_size": 4.2}, "RPBE against r²SCAN": {"on_each_member's_sign": {"agree": 10, "disagree": 0}, "on_each_pair's_order": {"agree": 41, "disagree": 0, "too_close_to_tell": 4}, "mean_difference": 3.01, "mean_absolute_difference_as_percent_of_the_mean_size": 13.7, "mean_absolute_difference_in_changes_between_members_as_percent_of_their_mean_size": 7.8}}}]}